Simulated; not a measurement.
{"material": "amorphous SiO₂/largely crystalline HfO₂ with an oxide layer of 75% Lu and 25% Zr", "family": "dipole layers between amorphous silica and largely crystalline hafnia", "design": {"dopant": "Lu", "codopant": "Zr", "share": 25}, "added_cations_1e14_per_cm2": {"Lu": 5.44, "Zr": 1.81}, "method": "Learned potentials made this structure. NEP89 quenched the two films, and PET-MAD relaxed them, and then, with every mass set to 25 u, melted the middle of the stack at 5000 K, held it at 3200 K for 4.5 ps, cooled it to 1400 K in 9 ps and then to 100 K, and relaxed it. r²SCAN at 500 eV (PAW, Γ point, dipole correction) then relaxed it for up to 12 steps, towards 0.12 eV/Å. Atoms tagged 0 stayed where the potentials put them, and those tagged 2 moved as one body. The undoped stacks' and crystalline oxides' values were calculated beforehand in the DFT code, with the same PAW files. A threshold shift is the vacuum step of a blank, which is the same stack with a layer of HfO₂, less this stack's.", "check_against_measurements": "This method missed its check: for six elements, differences between mean shifts were 0.32 V off, where 0.25 was allowed and predicting no change gives 0.44. That supports a large change's direction, and not its size. The other quantities are unchecked. No measured shift was compared for Lu. No measured shift was compared for Zr.", "limits": "There is no silicon channel, gate metal or fixed charge, and the layer was put at the interface by hand. The potentials have no explicit long-range electrostatics. PET-MAD's energies favour large dipoles more than r²SCAN's do, so it probably exaggerates differences between layers. The slab's free faces can set its gap. The melt's height is fixed by an assumed volume for each oxide, which the added thickness mostly repeats.", "note": "This is one small glass. Its step scatters from glass to glass by 0.6 to 1.2 V, depending on the layer, so only the mean of many is a prediction. A state's shares are as the DFT code divides it among the atoms, and another division would give other shares.", "zero_of_the_shifts": "The blank only adds HfO₂ to HfO₂, which should shift nothing, yet its vacuum step lies 0.26 ± 0.05 V from that of the stack with no layer, for an unknown cause. So the zero of these shifts is unsure by about that much, and those from the blank were mostly more negative than the measured ones. This layer's mean shift is negative from the blank and positive from the stack with no layer, so the calculation doesn't show which way it moves a threshold.", "threshold_shift_of_all_cells_V": {"mean": -0.255, "standard_error": 0.071, "cells": 127, "mean_from_the_stack_with_no_layer": 0.009}, "r2SCAN": {"vacuum_step_hafnia_less_silica_eV": -0.86, "slab_gap_eV": 3.694, "highest_filled_state_shares": {"Si": 0.0, "O": 0.94, "Hf": 0.05, "Lu": 0.0, "Zr": 0.01}, "lowest_empty_state_shares": {"Si": 0.0, "O": 0.4, "Hf": 0.6, "Lu": 0.0, "Zr": 0.0}, "threshold_shift_V": -1.162, "largest_force_left_eV_per_angstrom": 0.087, "dopants": {"Lu": {"effective_coordination_number": 4.84, "oxygen_bond_angstrom": 2.178, "share_of_its_oxygens_on_Si": 0.54, "share_of_its_oxygens_on_Hf": 0.42}, "Zr": {"effective_coordination_number": 4.44, "oxygen_bond_angstrom": 2.025, "share_of_its_oxygens_on_Si": 0.3, "share_of_its_oxygens_on_Hf": 0.5}}, "Si_O_Si_bridges": 39, "oxygens_on_one_Si": 18, "O_O_bonds": 0}, "structure_from_the_learned_potentials": {"cell_angstrom": [10.5, 10.5, 29.0], "elements": "Si O Si O Si O Si Si O O O Si O Si O O O Si O O O O Si O Si O O O O Si O O O O O O Si Si Si Si Si O O O O O Si O O O O O O O O O Si O O O Si Si O O O Si O Si O O Si Si O O Hf Hf O O Hf O Hf O O O O Hf Hf O Hf O Hf O O Hf O O O O O Hf O Hf O O O O Hf O O O O Hf O O Hf O O Hf Hf O O Hf O Hf Hf O Hf O O O Hf O O O Hf O O O O O O Hf Hf O O Lu Zr Lu O O O O Lu O O Lu Lu Zr O O O O Lu O O", "tags": "010100001111110111111101100110010010111010000111100000100001010011010010121221122121122112221112211121211111221211112211122212121221221222121222111111111111111111111", "positions_angstrom": [[3.743, 9.258, 7.301], [5.632, 3.606, 10.77], [0.996, 9.025, 6.459], [4.146, 1.411, 10.856], [5.669, 6.847, 7.467], [3.729, 0.395, 7.514], [1.188, 6.043, 6.14], [9.689, 3.949, 5.909], [6.184, 9.445, 11.066], [0.662, 8.963, 12.521], [7.342, 3.903, 12.915], [8.689, 1.088, 9.368], [1.091, 7.629, 10.198], [1.711, 3.97, 10.729], [6.398, 7.084, 8.892], [7.386, 5.542, 10.962], [2.396, 0.475, 12.925], [10.058, 1.196, 18.775], [0.447, 4.723, 9.951], [8.61, 10.3, 10.358], [10.374, 0.817, 12.153], [3.588, 0.551, 15.554], [3.985, 4.706, 6.261], [0.356, 6.447, 12.448], [3.612, 1.004, 13.943], [5.349, 4.508, 5.336], [6.988, 3.467, 7.169], [8.984, 2.318, 10.403], [8.078, 9.119, 12.931], [10.188, 5.199, 8.574], [9.614, 4.097, 7.536], [4.778, 10.429, 13.519], [8.946, 6.193, 8.859], [3.477, 3.138, 6.5], [2.068, 4.45, 12.24], [4.702, 2.614, 8.582], [6.363, 4.56, 11.814], [7.947, 8.39, 14.413], [4.37, 2.809, 10.132], [4.295, 1.884, 7.197], [10.179, 2.28, 11.487], [2.595, 9.152, 6.152], [4.532, 5.652, 7.512], [8.241, 4.316, 5.203], [0.747, 9.041, 8.07], [3.129, 3.891, 9.989], [1.245, 7.598, 11.835], [8.271, 7.843, 10.695], [1.394, 2.086, 15.347], [8.18, 1.117, 6.165], [0.695, 7.567, 5.793], [9.844, 1.242, 8.174], [0.072, 10.287, 5.971], [0.232, 5.026, 5.322], [1.88, 10.061, 10.508], [2.716, 5.594, 5.736], [6.854, 4.629, 6.018], [5.634, 1.477, 6.385], [7.288, 1.22, 8.576], [5.295, 5.245, 12.833], [9.772, 1.103, 6.523], [7.743, 9.249, 11.312], [5.046, 8.304, 6.964], [3.22, 8.6, 8.694], [1.133, 2.448, 10.782], [7.702, 6.663, 9.785], [6.85, 6.189, 6.528], [1.71, 8.84, 9.352], [0.929, 5.877, 7.751], [10.278, 2.436, 5.725], [1.172, 10.389, 12.022], [7.044, 1.832, 7.08], [8.712, 9.204, 15.597], [2.956, 3.101, 21.784], [7.598, 1.844, 16.667], [1.708, 6.593, 23.37], [5.811, 4.847, 23.794], [9.018, 1.759, 19.889], [5.361, 9.739, 18.952], [0.561, 4.844, 23.797], [1.708, 3.095, 23.37], [5.639, 1.231, 20.073], [8.206, 3.094, 21.785], [3.932, 2.556, 13.817], [1.062, 9.97, 16.717], [9.62, 8.343, 22.266], [6.958, 3.095, 23.371], [5.252, 4.643, 16.231], [2.234, 3.157, 19.756], [0.563, 8.344, 23.791], [4.37, 8.347, 22.266], [5.485, 10.097, 21.981], [1.414, 4.96, 20.043], [5.035, 4.261, 18.23], [0.071, 10.18, 19.12], [0.563, 1.346, 23.793], [8.205, 6.598, 21.784], [10.372, 7.261, 16.64], [3.965, 8.502, 20.097], [5.473, 10.101, 15.671], [3.004, 4.849, 23.742], [7.585, 6.55, 19.47], [0.234, 6.592, 21.981], [6.678, 2.849, 18.071], [6.621, 8.342, 19.51], [10.342, 4.943, 14.741], [9.873, 9.07, 17.266], [2.152, 6.109, 17.894], [0.236, 3.096, 21.98], [2.954, 10.094, 21.783], [6.38, 1.448, 15.147], [9.62, 4.843, 22.267], [9.241, 5.265, 20.081], [3.939, 4.634, 20.102], [2.049, 9.867, 19.897], [1.442, 7.865, 19.668], [8.255, 1.349, 23.742], [1.707, 10.094, 23.368], [2.117, 1.111, 16.947], [6.438, 0.234, 17.39], [6.362, 8.438, 14.905], [9.621, 1.346, 22.267], [5.812, 1.345, 23.796], [6.956, 6.596, 23.369], [7.048, 2.646, 20.07], [3.005, 8.345, 23.741], [3.123, 6.562, 19.6], [3.004, 1.347, 23.736], [9.234, 7.695, 18.947], [8.252, 4.846, 23.739], [4.37, 4.847, 22.267], [6.548, 4.599, 19.78], [8.256, 8.346, 23.742], [8.204, 10.097, 21.785], [0.176, 6.158, 18.941], [5.484, 3.096, 21.982], [2.955, 6.596, 21.784], [5.813, 8.348, 23.793], [0.792, 2.157, 18.273], [0.232, 10.094, 21.981], [4.769, 6.278, 18.354], [4.372, 1.345, 22.265], [6.958, 10.096, 23.371], [5.484, 6.598, 21.979], [3.243, 0.053, 18.48], [5.83, 3.484, 14.518], [8.87, 5.396, 16.23], [1.73, 6.435, 15.946], [8.302, 6.773, 14.395], [7.414, 6.237, 17.43], [4.857, 8.858, 17.153], [2.505, 4.82, 14.838], [3.434, 5.996, 13.285], [7.908, 3.639, 15.737], [3.579, 7.135, 15.12], [4.275, 9.968, 11.491], [5.333, 6.892, 16.369], [1.236, 3.578, 14.094], [1.754, 1.327, 20.434], [10.068, 3.379, 12.647], [9.192, 0.847, 17.406], [10.115, 4.817, 17.543], [9.161, 5.363, 12.931], [3.418, 2.947, 18.114], [2.865, 7.658, 12.08]]}, "structure_after_r2SCAN": {"cell_angstrom": [10.5, 10.5, 29.0], "elements": "Si O Si O Si O Si Si O O O Si O Si O O O Si O O O O Si O Si O O O O Si O O O O O O Si Si Si Si Si O O O O O Si O O O O O O O O O Si O O O Si Si O O O Si O Si O O Si Si O O Hf Hf O O Hf O Hf O O O O Hf Hf O Hf O Hf O O Hf O O O O O Hf O Hf O O O O Hf O O O O Hf O O Hf O O Hf Hf O O Hf O Hf Hf O Hf O O O Hf O O O Hf O O O O O O Hf Hf O O Lu Zr Lu O O O O Lu O O Lu Lu Zr O O O O Lu O O", "tags": "010100001111110111111101100110010010111010000111100000100001010011010010121221122121122112221112211121211111221211112211122212121221221222121222111111111111111111111", "positions_angstrom": [[3.743, 9.258, 7.301], [5.598, 3.56, 10.794], [0.996, 9.025, 6.459], [4.082, 1.377, 10.807], [5.669, 6.847, 7.467], [3.729, 0.395, 7.514], [1.188, 6.043, 6.14], [9.689, 3.949, 5.909], [6.157, 9.42, 10.95], [0.623, 9.064, 12.473], [7.318, 4.061, 12.882], [8.682, 1.084, 9.346], [1.084, 7.648, 10.217], [1.681, 3.93, 10.68], [6.398, 7.084, 8.892], [7.348, 5.516, 10.852], [2.297, 0.601, 12.821], [9.771, 1.345, 18.525], [0.425, 4.755, 9.958], [8.622, 10.262, 10.281], [10.266, 0.896, 12.127], [3.439, 0.685, 15.41], [3.985, 4.706, 6.261], [0.629, 6.535, 12.633], [3.514, 1.13, 13.804], [5.349, 4.508, 5.336], [6.988, 3.467, 7.169], [8.893, 2.339, 10.358], [8.014, 9.263, 12.853], [10.188, 5.199, 8.574], [9.614, 4.097, 7.536], [4.661, 10.512, 13.412], [8.946, 6.193, 8.859], [3.477, 3.138, 6.5], [2.037, 4.389, 12.181], [4.702, 2.614, 8.582], [6.314, 4.612, 11.754], [7.805, 8.498, 14.298], [4.338, 2.784, 10.128], [4.295, 1.884, 7.197], [10.093, 2.343, 11.427], [2.595, 9.152, 6.152], [4.532, 5.652, 7.512], [8.241, 4.316, 5.203], [0.747, 9.041, 8.07], [3.093, 3.858, 9.936], [1.307, 7.732, 11.845], [8.265, 7.808, 10.746], [1.22, 2.132, 15.125], [8.18, 1.117, 6.165], [0.695, 7.567, 5.793], [9.844, 1.242, 8.174], [0.072, 10.287, 5.971], [0.232, 5.026, 5.322], [1.78, 10.124, 10.431], [2.716, 5.594, 5.736], [6.854, 4.629, 6.018], [5.634, 1.477, 6.385], [7.288, 1.22, 8.576], [5.203, 5.347, 12.686], [9.772, 1.103, 6.523], [7.712, 9.272, 11.246], [5.046, 8.304, 6.964], [3.22, 8.6, 8.694], [1.041, 2.436, 10.68], [7.7, 6.672, 9.762], [6.85, 6.189, 6.528], [1.699, 8.854, 9.349], [0.929, 5.877, 7.751], [10.278, 2.436, 5.725], [1.087, 10.501, 11.943], [7.044, 1.832, 7.08], [8.547, 9.298, 15.486], [2.586, 3.248, 21.504], [7.351, 1.933, 16.539], [1.337, 6.74, 23.09], [5.44, 4.994, 23.514], [8.669, 1.94, 19.564], [5.062, 9.895, 18.772], [0.19, 4.991, 23.517], [1.337, 3.242, 23.09], [5.287, 1.391, 19.851], [7.835, 3.242, 21.504], [3.866, 2.67, 13.684], [0.885, 10.027, 16.636], [9.249, 8.49, 21.986], [6.587, 3.242, 23.091], [4.998, 4.804, 16.0], [1.88, 3.308, 19.477], [0.192, 8.491, 23.511], [3.999, 8.494, 21.986], [5.114, 10.244, 21.701], [1.078, 5.114, 19.799], [4.686, 4.382, 17.976], [-0.273, 10.336, 18.959], [0.192, 1.493, 23.513], [7.834, 6.745, 21.504], [10.095, 7.311, 16.598], [3.617, 8.636, 19.842], [5.304, 10.196, 15.515], [2.633, 4.996, 23.462], [7.234, 6.696, 19.267], [-0.137, 6.739, 21.701], [6.276, 2.963, 17.827], [6.274, 8.467, 19.354], [10.113, 5.037, 14.62], [9.652, 9.176, 17.179], [1.856, 6.184, 17.623], [-0.135, 3.243, 21.7], [2.583, 10.242, 21.503], [6.234, 1.523, 14.981], [9.25, 4.99, 21.987], [8.882, 5.385, 19.848], [3.584, 4.756, 19.814], [1.732, 10.005, 19.625], [1.117, 8.013, 19.322], [7.884, 1.496, 23.462], [1.336, 10.241, 23.088], [1.926, 1.223, 16.761], [6.22, 0.337, 17.26], [6.214, 8.527, 14.745], [9.25, 1.493, 21.986], [5.441, 1.492, 23.516], [6.585, 6.743, 23.089], [6.695, 2.806, 19.812], [2.634, 8.492, 23.461], [2.797, 6.7, 19.316], [2.634, 1.494, 23.456], [8.912, 7.857, 18.847], [7.881, 4.994, 23.459], [3.999, 4.994, 21.987], [6.195, 4.746, 19.524], [7.885, 8.493, 23.462], [7.834, 10.244, 21.505], [-0.17, 6.284, 18.706], [5.113, 3.243, 21.702], [2.584, 6.743, 21.504], [5.442, 8.495, 23.513], [0.504, 2.286, 17.997], [-0.139, 10.242, 21.7], [4.477, 6.418, 18.127], [4.002, 1.492, 21.985], [6.588, 10.243, 23.091], [5.113, 6.745, 21.699], [3.015, 0.21, 18.296], [5.732, 3.601, 14.396], [8.609, 5.484, 16.069], [1.482, 6.675, 15.691], [8.198, 6.906, 14.192], [7.154, 6.423, 17.2], [4.614, 8.99, 16.959], [2.295, 4.964, 14.764], [3.298, 6.038, 13.167], [7.648, 3.732, 15.626], [3.393, 7.287, 14.901], [4.226, 9.901, 11.434], [5.121, 7.024, 16.184], [1.066, 3.702, 14.015], [1.421, 1.472, 20.157], [9.99, 3.522, 12.495], [8.975, 0.931, 17.14], [9.745, 4.839, 17.419], [9.148, 5.554, 12.775], [3.087, 3.043, 17.842], [2.937, 7.861, 11.983]]}, "run_times": ["melt and quench of 2 cells with the learned potential PET-MAD, 64 runs (165 atoms): 2,137 to 4,841 s each on 4 vCPUs (AMD EPYC, Intel Xeon).", "r²SCAN relaxation, 127 runs (165 atoms): 140 to 736 s each on 16 vCPUs (AMD EPYC, Intel Xeon).", "HSE06 single point, 4 runs (165 atoms): 404 to 910 s each on 16 vCPUs (AMD EPYC, Intel Xeon)."]}